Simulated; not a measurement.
{"formula": "Cs2TlIn3F12", "space_group": "R-3m", "property": "orbital make-up of the electronic states", "method": {"name": "r²SCAN, with Löwdin's projections of the states", "program": "our DFT code", "known_error": "In our tests on 61 crystals, our DFT code and VASP agreed within 0.05 eV on a centre and 1 point on a share nine times in ten, but another choice of orbitals often changes a share by 10 to 60% of itself, and typically moves a centre by 0.1 eV, or by 0.3 for an early metal's d and 0.7 for a metal's p."}, "notes": ["Our DFT code projects the states on free atoms' orbitals, made orthogonal by Löwdin's method, and our own script averages over energy, so counts and shares are approximate.", "A shell's centre is the mean energy of the middle 80% of its filled states, over all its element's atoms, and its marks are the means around their 10% and 90% points. Its count includes its share of the bonds, so a formally empty shell has one too.", "What a shell has below the lowest energy that is counted, as in the 2s bands of N, O and F, is left out, so its count can be short.", "Energies are from the valence-band top, and states are counted down to −12 eV, or −17 for Cs 5p, Tl 6s and In 5s. A shell may have gaps between its marks, so its centre is a mean and needn't be a level. Weight in a distant band can pull a mark far out, and the centre too.", "The shares of the highest filled and the lowest empty state are means over any states that are degenerate with them. Those within 0.3 eV can differ, since a flatter band nearby can outweigh that state.", "The rest of the states lies in shells that aren't named, such as most elements' outer s, or in no orbital, as between the atoms. Most metals' empty p shells aren't projected on, so their neighbours' counts and shares take in part of that weight.", "The empty d shell of Cs isn't projected on, so the other atoms' shares take in part of that weight.", "These states are calculated without spin–orbit coupling, which would split Cs 5p, In 5p and Tl 6p.", "The remaining notes are on the crystal's structure and ground state.", "Without spin–orbit coupling, the gap in r²SCAN of a halide of Tl or Pb is typically about 10% too narrow."], "values": {"filled_shells": {"Cs 5p": {"electrons_per_atom": 5.9, "centre_eV": -5.61, "lower_mark_eV": -5.8, "upper_mark_eV": -4.9}, "Tl 6s": {"electrons_per_atom": 1.9, "centre_eV": -1.51, "lower_mark_eV": -3.9, "upper_mark_eV": 0.0}, "Tl 6p": {"electrons_per_atom": 0.4, "centre_eV": -2.53, "lower_mark_eV": -4.2, "upper_mark_eV": -1.8}, "In 5s": {"electrons_per_atom": 0.4, "centre_eV": -5.47, "lower_mark_eV": -6.2, "upper_mark_eV": -3.2}, "In 5p": {"electrons_per_atom": 0.5, "centre_eV": -3.84, "lower_mark_eV": -5.3, "upper_mark_eV": -2.3}, "F 2p": {"electrons_per_atom": 5.6, "centre_eV": -2.59, "lower_mark_eV": -4.6, "upper_mark_eV": -1.6}}, "shares_within_0.3_eV_of_the_valence_band_top_percent": {"Tl 6s": 49, "F 2p": 46, "In 5p": 1, "the rest": 3}, "shares_within_0.3_eV_of_the_conduction_band_bottom_percent": {"In 5s": 43, "F 2p": 17, "Tl 6p": 13, "In 5p": 3, "Tl 6s": 2, "the rest": 23}, "shares_of_the_highest_filled_state_percent": {"Tl 6s": 50, "F 2p": 47, "In 5p": 1, "the rest": 1}, "shares_of_the_lowest_empty_state_percent": {"In 5s": 45, "Tl 6p": 21, "F 2p": 19, "the rest": 15}}, "structure": {"cell": {"a": 7.994, "c": 18.964}, "sites": [["Cs", "6c", 0, 0, 0.3829], ["Tl", "3a", 0, 0, 0], ["In", "9d", 0.5, 0, 0.5], ["F", "18h", 0.1287, 0.8713, 0.1527], ["F", "18h", 0.1476, 0.8524, 0.7279]], "relaxed_in": "r²SCAN", "starting_structure": "a calculated one from the Alexandria database"}, "ground_state": {"method": "r²SCAN", "program": "our DFT code", "energy_above_hull_meV_per_atom": 15, "magnetic_order": "none"}, "notes_on_the_results": {"notes": ["The highest energy at which Cs 5p holds most of the states is −5.32 eV, with no empty range between that and the next filled states."]}, "run_times": {"this_property": ["Our DFT code, r²SCAN single point with density of states (18 atoms, 4×4×4 k-mesh, 9×9×9 k-mesh for the density of states): 32 s on 16 vCPUs (Intel Xeon)."]}}